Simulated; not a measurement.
{"formula": "ScPd12Bi3", "space_group": "P4/mmm", "property": "Bader charges", "method": {"name": "r²SCAN, with Bader's analysis of the density", "program": "our DFT code", "known_error": "In our tests on over 100 crystals, our DFT code's and VASP's mean charges of an element differed by 0.01 e in the median, and by about 0.3 e at most, in perchlorates, where our DFT code's match a calculation with all the electrons."}, "notes": ["Sites are numbered by element in the order of the structure's list, and are given only where an element's atoms differ by 0.05 e or more.", "A Bader charge is not an oxidation state: in a salt it's usually smaller, and in an alloy it also counts how the atoms share the space.", "Our own script averages the atoms' charges, and gives any maximum of the density on a bond between two like atoms of a non-metal or metalloid to those atoms.", "Electrons between the atoms, as in an electride, count as an atom's unless the density has a maximum there.", "The values leave out spin–orbit coupling."], "structure": {"cell": {"a": 4.072, "c": 16.246}, "sites": [["Sc", "1a", 0, 0, 0], ["Pd", "1c", 0.5, 0.5, 0], ["Pd", "1d", 0.5, 0.5, 0.5], ["Pd", "2h", 0.5, 0.5, 0.2487], ["Pd", "4i", 0, 0.5, 0.1185], ["Pd", "4i", 0, 0.5, 0.373], ["Bi", "1b", 0, 0, 0.5], ["Bi", "2g", 0, 0, 0.2439]], "relaxed_in": "r²SCAN", "starting_structure": "a calculated one from the Alexandria database"}, "values": {"mean_charges_e": {"Sc": 1.68, "Pd": -0.31, "Bi": 0.66}, "charges_of_unlike_sites_e": {"Pd1": -0.49, "Pd2": -0.22, "Pd3": -0.24, "Pd4": -0.41, "Pd5": -0.21}, "mean_basin_volumes_Å3": {"Sc": 10.0, "Pd": 16.9, "Bi": 18.7}}, "ground_state": {"method": "r²SCAN", "program": "our DFT code", "energy_above_hull_meV_per_atom": 16, "magnetic_order": "none"}, "run_times": {"this_property": ["Our DFT code, r²SCAN single point with Bader charges (16 atoms, 768 k-points): 22 s on 16 vCPUs (AMD EPYC)."]}}